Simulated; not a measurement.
{"formula": "Rb2Na2CmO4", "space_group": "C2/m", "property": "band gap", "method": {"name": "HSE06, without phonons or spin–orbit coupling, but for the values that name the coupling", "program": "dft", "known_error": "We have no test on such magnets, and in our tests on four magnetic dioxides of actinides HSE06 missed the measured gap by 0.3 eV on average."}, "notes": ["Whether the gap is direct is judged in the zone of the magnetic cell, which is twice as large as the crystal's primitive cell and folds its bands.", "That is with the moments along c, and is only an estimate, since a magnet's band edges may be other states in the two methods.", "The remaining notes are on the crystal's structure and ground state.", "Nearly all the compounds of Cm from which the hull is built are copies of like elements' compounds, so a missing competing phase is likelier than usual.", "A partly filled 5f shell has several states in r²SCAN, and a calculation can end in one that is up to 0.1 eV per atom above the lowest, with another gap and another ranking of the magnetic orders.", "The ground state's moments on curium are the spins alone, without the orbital moments that spin–orbit coupling brings. The real moments on curium, and their order, may be quite different, or they may vanish.", "r²SCAN puts the filled 5f levels of curium too high and the empty ones too low, so the real gap may be much wider than r²SCAN's, as it was by 1.5 to 2 eV in our tests of three dioxides.", "r²SCAN can choose the wrong magnetic order, or give one to a crystal that really has none."], "structure": {"cell": {"a": 13.098, "b": 3.689, "c": 8.985, "beta": 129.92}, "sites": [["Rb", "4i", 0.1717, 0, 0.7798], ["Na", "4i", 0.3553, 0, 0.6191], ["Cm", "2a", 0, 0, 0], ["O", "4i", 0.1905, 0, 0.2839], ["O", "4i", 0.4372, 0, 0.0971]], "relaxed_in": "r²SCAN", "starting_structure": "a guess, made by putting other elements into another crystal's structure, with its cell estimated from like compounds, by learned potentials and a fit to DFT's volumes"}, "values": {"band_gap_eV": 1.64, "gap_type": "indirect, but nearly direct", "least_direct_gap_eV": 1.66, "band_gap_with_spin_orbit_eV": 1.67}, "ground_state": {"method": "r²SCAN", "program": "dft", "energy_above_hull_meV_per_atom": 4, "band_gap_eV": 0.49, "band_gap_with_spin_orbit_eV": 0.52, "magnetic_order": "antiferromagnetic"}, "notes_on_the_results": {"notes": ["The gap with spin–orbit coupling is HSE06's, plus the 0.03 eV that the coupling adds to the gap in r²SCAN on this structure.", "The coupling changes the ground state's gap by at most a third, and on average narrows its direct gaps by under a third of the least one, so the bands are taken not to be inverted by it."]}, "run_times": {"this_property": ["HSE06 single point with band energies, 2 runs (18 atoms, 3×3×3 k-mesh, bands at 9 k-points, spin-polarised): 8.2 to 8.3 min each on 16 vCPUs (Intel Xeon).", "PBEsol+U single point, 2 runs (18 atoms, 8 k-points, spin-polarised): 12 to 14 s each on 4 vCPUs (Intel Xeon).", "PBEsol+U search for the lowest filling of the orbitals (18 atoms, 8 k-points, spin-polarised, light settings): 17 s on 4 vCPUs (Intel Xeon).", "Together these used 4.4 vCPU-hours."]}}